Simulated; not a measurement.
{"formula": "Sr2ScAlS5", "space_group": "Cmc2_1", "property": "dielectric response", "method": {"name": "r²SCAN perturbation theory, at 0 K", "program": "dft", "known_error": "In our tests against measurements, in r²SCAN, electronic permittivities over 5, in transition metals' compounds, were typically 16% too high (12 crystals), and static ones under 20 in those compounds were 13% off (10, mostly measured at room temperature)."}, "notes": ["The indices and the reflectance, at normal incidence, hold well below the gap and above the vibrations, and the polarisability is by Clausius and Mossotti's relation. A single permittivity is a mean over directions, and the single index and the reflectance follow from the mean electronic permittivity. The principal indices are listed lowest first, and the birefringence is their spread.", "Tensors have x along a and y in the plane of a and b, and a Born tensor is that of the atom at its site's listed position, with a row for each direction of the field. An element's sites are numbered in the structure's order.", "The listed frequencies are harmonic, at Γ and transverse, with each degenerate set given once. Stability away from Γ wasn't calculated.", "The static permittivity is for a cell that keeps its shape, so it leaves out any part from a piezoelectric strain.", "The remaining notes are on the crystal's structure and ground state.", "The gap in r²SCAN is typically 20 to 30% too narrow, by our tests."], "structure": {"cell": {"a": 3.864, "b": 17.317, "c": 12.316}, "sites": [["Sr", "4a", 0, 0.1164, 0], ["Sr", "4a", 0, 0.1298, 0.3616], ["Sc", "4a", 0, 0.2101, 0.6544], ["Al", "4a", 0, 0.4393, 0.2479], ["S", "4a", 0, 0.0495, 0.647], ["S", "4a", 0, 0.2919, 0.0176], ["S", "4a", 0, 0.3132, 0.3019], ["S", "4a", 0, 0.3516, 0.6769], ["S", "4a", 0, 0.5007, 0.4039]], "relaxed_in": "r²SCAN", "starting_structure": "a calculated one from the Alexandria database"}, "values": {"static_permittivity": 13.0, "electronic_permittivity": 5.09, "ionic_permittivity": 7.96, "refractive_index": 2.26, "principal_refractive_indices": [2.212, 2.248, 2.306], "birefringence": 0.094, "reflectance_below_the_gap": 0.149, "electronic_polarisability_Å3_per_formula_unit": 28.4, "static_permittivity_tensor": [[13.6, 0, 0], [0, 12.7, 0], [0, 0, 12.8]], "electronic_permittivity_tensor": [[5.32, 0, 0], [0, 5.05, 0], [0, 0, 4.9]], "born_charges_e": [{"site": "Sr1", "mean": 2.54, "tensor": [[2.33, 0, 0], [0, 2.53, 0.36], [0, 0.34, 2.77]]}, {"site": "Sr2", "mean": 2.63, "tensor": [[2.49, 0, 0], [0, 2.64, -0.28], [0, 0.09, 2.76]]}, {"site": "Sc", "mean": 3.41, "tensor": [[4.4, 0, 0], [0, 3.32, -0.17], [0, -0.18, 2.51]]}, {"site": "Al", "mean": 2.46, "tensor": [[2.79, 0, 0], [0, 2.49, 0.31], [0, 0.38, 2.1]]}, {"site": "S1", "mean": -2.01, "tensor": [[-2.5, 0, 0], [0, -2.14, -0.04], [0, 0, -1.4]]}, {"site": "S2", "mean": -2.42, "tensor": [[-3.26, 0, 0], [0, -1.52, 0.12], [0, 0.04, -2.49]]}, {"site": "S3", "mean": -2.22, "tensor": [[-2.46, 0, 0], [0, -2.12, -0.11], [0, -0.16, -2.07]]}, {"site": "S4", "mean": -2.33, "tensor": [[-1.96, 0, 0], [0, -2.83, -0.1], [0, -0.12, -2.19]]}, {"site": "S5", "mean": -2.07, "tensor": [[-1.83, 0, 0], [0, -2.39, -0.11], [0, -0.17, -1.99]]}], "infrared_active_frequencies_cm-1": [59, 67, 69, 94, 95, 98, 106, 108, 111, 116, 125, 134, 140, 142, 154, 173, 179, 180, 192, 197, 197, 207, 211, 217, 230, 230, 234, 243, 254, 272, 286, 294, 311, 323, 327, 330, 330, 386, 416, 416, 497, 519], "permittivity_that_each_adds": [0.67, 0.2, 0.05, 0.68, 0.12, 0.16, 0.55, 0.02, 0.11, 0.01, 0.27, 0.24, 0.16, 0.14, 0.0, 0.04, 0.33, 0.06, 0.04, 0.01, 0.04, 0.84, 0.21, 0.01, 0.32, 0.07, 0.99, 0.37, 0.19, 0.04, 0.06, 0.17, 0.14, 0.0, 0.13, 0.04, 0.01, 0.24, 0.02, 0.12, 0.09, 0.01], "other_optical_frequencies_cm-1": [77, 86, 91, 148, 176, 199, 204, 235, 385], "highest_polar_longitudinal_frequency_cm-1": 522}, "ground_state": {"method": "r²SCAN", "program": "dft", "energy_above_hull_meV_per_atom": 12, "magnetic_order": "none"}, "notes_on_the_results": {"notes": ["Of the 7.96 that the ions add to the mean permittivity, 0.99 comes from the vibration at 234 cm⁻¹ (kinetic energy 77% S and 21% Sc), 0.84 from that at 207 cm⁻¹ (82% S and 14% Sr) and 0.68 from that at 94 cm⁻¹ (43% S, 38% Sr and 13% Sc). The lowest vibration that adds 0.1 or more is at 59 cm⁻¹ (52% Sr and 36% S), and adds 0.67. The polar vibrations' mean frequency, weighted by what each adds and taken over inverse squares, is 121 cm⁻¹.", "The lowest optical vibration's kinetic energy is 52% Sr and 36% S, and the highest one's 63% Al and 36% S."]}, "run_times": {"this_property": ["r²SCAN DFPT Γ-point phonons, permittivity and Born charges with their ground state (18 atoms, 81 k-points, further k-points of its own for the field's response): 4.1 min on 16 vCPUs (Intel Xeon)."]}}